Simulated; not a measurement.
{"formula": "IrSb2", "space_group": "P2_1/c", "property": "point defect", "of": {"defect": "N on Sb's site", "site": ["Sb", "4e", 0.1555, 0.6372, 0.3225]}, "method": {"name": "r²SCAN supercell at one k-point, searched from several starting structures in PBEsol, corrected for its size, and set against HSE06's band edges", "program": "VASP 6.6.1, with our DFT code for the band edges and the permittivity, and pydefect 0.10.1 for the correction", "known_error": "This sort of defect wasn't checked systematically, but donors' levels deeper than 0.1 eV were 0.4 eV from measured ones on average, and anion vacancies' 0.6 eV; formation energies were 0.5 eV off for Schottky and Frenkel pairs, nearly all in halides, and a like calculation of neutral oxygen vacancies was 0.8 eV off."}, "notes": ["N₂ is taken as no richer than at 1000 K and 1 bar, and all else is at 0 K."], "caution": "Some of these results are doubtful; see the notes after them.", "structure": {"cell": {"a": 6.647, "b": 6.594, "c": 6.746, "beta": 114.76}, "sites": [["Ir", "4e", 0.2287, 0.0007, 0.21], ["Sb", "4e", 0.1555, 0.6372, 0.3225], ["Sb", "4e", 0.3505, 0.1338, 0.6223]], "relaxed_in": "r²SCAN", "starting_structure": "a calculated one from the Materials Project"}, "values": {"host_band_gap_eV": 0.76, "stable_charges": [2, 1, 0, -2], "further_charges_may_be_stable": true, "transition_levels": [{"charges": "+2/+1", "above_valence_band_eV": 0.15, "below_conduction_band_eV": 0.61}, {"charges": "+1/0", "above_valence_band_eV": 0.21, "below_conduction_band_eV": 0.55}, {"charges": "0/-2", "above_valence_band_eV": 0.65, "below_conduction_band_eV": 0.11}], "formation_energy_with_fermi_level_at_valence_band_top_eV": {"+2": 4.08, "+1": 4.23, "0": 4.44, "-2": 5.74}, "formation_energy_with_fermi_level_in_mid_gap_eV": 4.44, "growth_for_these_energies": {"favours_the_defect": "most", "chemical_potentials_from_elements_at_0_K_eV": {"N": -1.03, "Sb": -0.65}, "in_equilibrium_with": ["elemental Ir", "N₂ gas at 1000 K and 1 bar"]}, "unpaired_electrons": {"+2": 0, "+1": 1, "0": 0, "-2": 0}, "capture_of_a_carrier": {"charge_before": 1, "captures": "electron", "zero_phonon_line_eV": 0.55, "relaxation_energy_eV": 0.26, "mean_phonon_energy_meV": 41, "huang_rhys_factor": 6.3, "classical_barrier_to_nonradiative_capture_eV": 0.08, "emission_peak_if_radiative_eV": null, "emission_width_at_300_K_eV": null}}, "ground_state": {"method": "r²SCAN", "program": "our DFT code", "energy_above_hull_meV_per_atom": 0, "magnetic_order": "none"}, "notes_on_the_results": {"notes": ["Charges from +2 to −2 were calculated, in a supercell of 48 atoms whose images lie 9.8 Å apart. There, at one mean-value k-point, away from Γ, VASP relaxed 20 defect structures with PBEsol, and then, with r²SCAN, the best at each charge that the defect held. A relaxation stops, often at its first step in the second functional, once it is predicted to gain under 4 meV more in the first or 8 meV in the second, and that gain is counted. One that runs out of steps may have up to 50 meV left. The size correction (after Kumagai and Oba) uses a static permittivity of 29 to 31 by axis. Of two sites it is on the one that is lowest at a charge of 0, by 1.02 eV in PBEsol. Its other charges were started only there, and on another site its levels may differ.", "Aligned by the mean electrostatic potential, HSE06's valence-band top lies 0.16 eV below r²SCAN's, and its conduction-band bottom 0.04 eV above r²SCAN's, whose gap is 0.55 eV with the supercell's settings. These values leave out spin–orbit coupling, which widens the ground state's gap by 0.04 eV. Unless it is said below, a deep level stays put while those edges move, so its depth changes by that edge's shift.", "The level (0/−2) takes more than one electron at once, and there the charge −1 lies at most 0.11 eV higher (which is what a free electron adds to the charge of 0), so the size of any negative U isn't known.", "At a charge of 0, it has 2 Ir at 2.09 Å and 1 Sb at 2.57 Å, where Sb had 3 Ir at 2.62 Å and 1 Sb at 2.86 Å (of which 1 Ir is now 3.10 Å away), and lies 0.4 Å off the site. At a charge of +1, with one unpaired electron and 53% of the atoms' spin on one N, it has 2 Ir at 2.01 Å and 1 Sb at 2.70 Å, where Sb had 3 Ir at 2.62 Å and 1 Sb at 2.86 Å (of which 1 Ir is now 3.39 Å away), and lies 0.6 Å off the site. At a charge of +2, it has 2 Ir at 1.94 Å, where Sb had 3 Ir at 2.62 Å and 1 Sb at 2.86 Å (of which 1 Ir is now 2.97 Å away and 1 Sb is now 3.64 Å away), and lies 0.7 Å off the site. At a charge of −2, it has 2 Ir at 2.10 Å and 1 Sb at 2.51 Å, where Sb had 3 Ir at 2.62 Å and 1 Sb at 2.86 Å (of which 1 Ir is now 3.09 Å away), and lies 0.4 Å off the site.", "At a charge of +1 the defect can capture an electron from the conduction-band bottom, which frees 0.55 eV. The atoms then move, by 2.5 amu^½ Å in mass-weighted distance, and give 0.26 eV to phonons, so the emission peaks at 0.29 eV. By the forces that set off that motion, the phonons' mean energy is 41 meV, and so the Huang–Rhys factor is 6.3. That makes the band 0.24 eV wide at half its height in the cold, and 0.30 eV at 300 K. The two states' parabolas cross 0.08 eV up, which is the classical barrier to capture without light. Any error in HSE06's gap passes into these energies. Stiff modes rule the phonons' mean energy, so the Huang–Rhys factor is a lower bound. By these energies so much of what the capture frees goes to phonons that it would hardly give light, so its peak and width are only for information. In our tests in GaN, this method's emission peaks were 0.15 to 0.9 eV too low.", "That near the valence-band top, and at so high a charge, (+2/+1) may not lie in the gap at all, given the error of the correction for the cell's size. That near the conduction-band bottom, and at so high a charge, (0/−2) may not lie in the gap at all, given the error of the correction for the cell's size.", "The level (+2/+1) lies inside r²SCAN's own valence band, and would leave the gap if it moved with that edge to HSE06's. The charge +1 is stable by only 0.03 eV, which is within this method's error, so it may not be stable at all. An electron that might trap itself beside it wasn't sought. Only the nearest neighbours are listed, so longer bonds may be left out.", "The remaining notes are on the crystal's structure and ground state.", "An estimate puts this formula's other structure higher. It rests on a stored DFT result in ABINIT's r²SCAN, shifted by a fit to the scale of our DFT code's r²SCAN. Only the shift depends on a structure that a learned potential relaxed.", "Without spin–orbit coupling, a narrow gap in r²SCAN of a compound of Sb, Te, Hg or Tl can be too wide as well as too narrow."]}, "run_times": {"this_property": ["Our DFT code, r²SCAN single point (12 atoms, 32 k-points): 9 s on 4 vCPUs (AMD EPYC).", "Our DFT code, HSE06 single point with band energies (12 atoms, 64 k-points, bands at 8 k-points): 5.0 min on 16 vCPUs (AMD EPYC).", "Our DFT code, r²SCAN single point with band energies (12 atoms, 72 k-points, bands at 4 k-points): 14 s on 4 vCPUs (AMD EPYC).", "Our DFT code, r²SCAN DFPT Γ-point phonons, permittivity and Born charges with their ground state (12 atoms, 96 k-points, 288-point k-mesh for the density and further k-points of its own for the field's response): 4.4 min on 16 vCPUs (AMD EPYC).", "pydefect, finite-size charge corrections, 20 runs: 2 to 3 s each on 4 vCPUs, summing to 52 s.", "Its runs, timed or not, include those on the perfect crystal, and any on an element, but not those behind its hull of competing phases."]}}